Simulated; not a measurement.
{"formula": "Sc6Co5Cu", "space_group": "Immm", "property": "magnetic ordering temperature, exchange couplings and magnons", "method": {"name": "r²SCAN linear response, with a classical Monte Carlo", "program": "The DFT code and UppASD 6.0.2"}, "notes": ["The spins are turned slightly, with all the electrons free to relax, and the energy is mapped on E = −Σ J e·e over pairs of unit vectors, so a positive J favours parallel spins.", "The Curie–Weiss temperature is much rougher than an ordering temperature, and can have the wrong sign where couplings compete.", "A coupling's neighbours are the number of such pairs that an atom of its first site has, on average.", "An element's sites are numbered as they come in the structure.", "The remaining notes are on the crystal's structure and ground state.", "r²SCAN puts the magnetic metals Cr, Fe and Co too low in energy beside many of their compounds, so one that has been made can seem unstable, most of all where that element is among its competing phases.", "r²SCAN can give a metal moments that are too large, or that the real one lacks, and can choose the wrong order."], "caution": "Some of these results are doubtful; see the notes after them.", "structure": {"cell": {"a": 4.479, "b": 6.347, "c": 13.397}, "sites": [["Sc", "4g", 0, 0.241, 0], ["Sc", "8l", 0, 0.2547, 0.3299], ["Co", "2b", 0, 0.5, 0.5], ["Co", "4i", 0, 0, 0.1661], ["Co", "4j", 0.5, 0, 0.3345], ["Cu", "2c", 0.5, 0.5, 0]], "relaxed_in": "r²SCAN", "starting_structure": "a calculated one from the Alexandria database"}, "values": {"curie_temperature_K": 561, "mean_field_temperature_K": 723, "curie_weiss_temperature_K": 705, "model_keeps_the_order": true, "magnon_bandwidth_meV": 562, "mean_spins_by_hirshfeld_partitioning_μB": {"Co1": 1.1, "Co2": 1.04, "Co3": 1.11}, "chief_couplings": [{"pair": "Co1–Co2", "distance_Å": 3.16, "neighbours": 4, "J_meV": 24.9}, {"pair": "Co2–Co3", "distance_Å": 3.18, "neighbours": 4, "J_meV": 28.3}, {"pair": "Co1–Co3", "distance_Å": 4.47, "neighbours": 8, "J_meV": -2.6}, {"pair": "Co1–Co3", "distance_Å": 4.47, "neighbours": 2, "J_meV": -0.5}, {"pair": "Co1–Co3", "distance_Å": 6.34, "neighbours": 4, "J_meV": 12.2}, {"pair": "Co3–Co3", "distance_Å": 6.3, "neighbours": 2, "J_meV": 20.0}, {"pair": "Co2–Co2", "distance_Å": 6.35, "neighbours": 2, "J_meV": 11.3}, {"pair": "Co1–Co1", "distance_Å": 6.35, "neighbours": 2, "J_meV": 22.1}]}, "ground_state": {"method": "r²SCAN", "program": "dft", "energy_above_hull_meV_per_atom": 3, "magnetic_order": "ferromagnetic"}, "notes_on_the_results": {"notes": ["In this calculation it is a metal. The moments on Sc1 (0.47 μB) and Sc2 (0.52 μB) count as induced, and not as spins. Induced moments are by Hirshfeld's partitioning. The spins of Co1, Co2 and Co3 are given the atoms' own moments, by Hirshfeld's partitioning, since the DFT code's figure for the moment that turns with each is much smaller, or of the other sign. The magnons depend on that choice, and are rough.", "All of one atom's couplings add up to: Co1 +143, Co2 +211, Co3 +178 meV. The model fades them out between 12 and 24 Å, and each sum is of the faded ones, though the chief couplings are given whole.", "In the model this order is stable against every small turn, so no spiral, canting or other order lies lower.", "Moments this small change their size as they turn, which the model leaves out, so the temperatures may be wrong by a factor of two or more.", "The magnons are from linear spin-wave theory without anisotropy, and the stiffness D of ħω = Dq² is 3240 meV Å². That is an exchange stiffness A of 16 pJ/m. The stiffness is for the crystal's own net moment, which is 0.43 times the sum of the model's spins. With the two so far apart, neither stiffness is given as a value. The higher magnons would be broadened by the electrons' spin flips. The model holds these small moments at a fixed size, so its magnons may be far off.", "The response is on a k-mesh of 576 points, with a smearing of 0.1 eV.", "A metal's distant couplings converge slowly. In our test on 142 metals of up to 16 atoms, by the force theorem, a k-mesh 1.5 times as fine, with the couplings faded out by 36 Å, changed the mean-field temperature by a median 1%. It changed those stiffnesses and magnon speeds that we would give as values by a median 3%, and one in ten by over 14%, and it reversed the order's stability against small turns in 9 of the metals."]}, "run_times": {"this_property": ["r²SCAN single point (12 atoms, 72 k-points, spin-polarised, light settings): 16 s on 4 vCPUs (AMD EPYC).", "r²SCAN single point with exchange couplings (12 atoms, 576 k-points, spin-polarised): 15 min on 16 vCPUs (Intel Xeon).", "UppASD, classical Heisenberg Monte Carlo temperature scan with the model's ground state and spin waves (5 spins and 3,835 couplings per cell, supercells of some thousands of spins): 5.7 min on 4 vCPUs (AMD EPYC).", "Together these used 4.5 vCPU-hours."]}}